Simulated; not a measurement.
{"series": "The residual resistivity of Mo5Si3 (W5Si3 type) with defects, about 6 for each 100 of all the crystal's sites", "what_changes": "the defect", "about": "These values are gathered from the members' own records, and the series may have further members that aren't given here. A pair of members is compared in the methods that have both. The methods disagree on it if two put it in opposite orders, each by more than any stated margin, and it's otherwise too close to tell if one is within that margin. Signs are counted likewise. A percentage is null where the mean size is within the margin. Agreement between methods doesn't show that they're right.", "quantities": [{"quantity": "the residual resistivity, in µΩ·cm", "methods_and_checks": ["The Kubo–Greenwood formula on plane-wave DFT in VASP, with our own extrapolation from an added scattering rate η to none, in three random supercells of about 200 sites, with their atoms at rest after relaxations by a learned potential and then PBEsol. The cells' scatter leaves a value unsure by several per cent or more, in all the methods alike, so close members' order is unsure. We didn't calculate whether a crystal would hold so much disorder. We compared about 680 of our results with about 3 defects for each 100 sites, in PBEsol, with the dilute limit by another method and program, which they needn't match exactly. In hosts with ample carriers, about 530 defects with no spin gave a median of 0.99 times that limit, with four fifths between 0.78 and 1.22 times, and all between 0.3 and 2.5. Another 70 weak scatterers, whose limit is under 5 µΩ·cm, gave 0.8 to 2.3 times, and 34 that were run with spin 0.2 to 1.9. In semimetals and other hosts with few carriers, 46 gave 0.1 to 3.3 times. That leaves out the cases that we call unresolved and ten whose guests lay in another place, and no larger amount was compared. The functionals share these errors, so their spread is no bound on them. This method narrowly passed its lab check on crystals. r²SCAN (or PBEsol, for three with moments) was off by a factor of 1.32 on average, where our limit for passing is 1.35, against the measured residual resistivities of 21 crystals with 2 to 26% of vacancies or solutes. It gave 0.6 to 1.3 times the measured value, but 3.5 times for one nitride whose perfect crystal is unstable. It put in the right order all ten pairs that differ only in amount, and whose measured values differ by over 20%. None had interstitials or exchanged atoms, and none was of NiAl, TiN, Ru, Mo, Rh or Ir."], "members": [{"member": "Mo on sites of Si", "note": "The perfect crystal should give zero, but gives 19 µΩ·cm in r²SCAN, 21 µΩ·cm in PBEsol and 21 µΩ·cm in LDA, as the fit can take low transitions between a crystal's own bands for scattering. But these cells' spectrum in PBEsol is flat on average up to 0.3 eV, and each method's value is within 10% of what its lowest 0.05 eV gives with no fit, so the fit probably doesn't err so here.", "r²SCAN": 123.0, "PBEsol": 118.0, "LDA": 117.0}, {"member": "Si on sites of Mo", "note": "The perfect crystal should give zero, but gives 19 µΩ·cm in r²SCAN, 21 µΩ·cm in PBEsol and 21 µΩ·cm in LDA, as the fit can take low transitions between a crystal's own bands for scattering. This value may be too high by about as much.", "r²SCAN": 138.0, "PBEsol": 134.0, "LDA": 134.0}, {"member": "vacancies on sites of Mo", "note": "The perfect crystal should give zero, but gives 19 µΩ·cm in r²SCAN, 21 µΩ·cm in PBEsol and 21 µΩ·cm in LDA, as the fit can take low transitions between a crystal's own bands for scattering. But these cells' spectrum in PBEsol is flat on average up to 0.3 eV, and each method's value is within 10% of what its lowest 0.05 eV gives with no fit, so the fit probably doesn't err so here.", "r²SCAN": 149.0, "PBEsol": 143.0, "LDA": 142.0}, {"member": "vacancies on sites of Si", "note": "The perfect crystal should give zero, but gives 19 µΩ·cm in r²SCAN, 21 µΩ·cm in PBEsol and 21 µΩ·cm in LDA, as the fit can take low transitions between a crystal's own bands for scattering. This value may be too high by about as much.", "r²SCAN": 93.5, "PBEsol": 91.4, "LDA": 91.0}], "agreement": {"margin": 2.0, "all methods": {"on_each_member's_sign": {"agree": 4, "disagree": 0}, "on_each_pair's_order": {"agree": 6, "disagree": 0}}, "PBEsol against r²SCAN": {"on_each_member's_sign": {"agree": 4, "disagree": 0}, "on_each_pair's_order": {"agree": 6, "disagree": 0}, "mean_difference": -4.27, "mean_absolute_difference_as_percent_of_the_mean_size": 3.4, "mean_absolute_difference_in_changes_between_members_as_percent_of_their_mean_size": 7.0}, "LDA against r²SCAN": {"on_each_member's_sign": {"agree": 4, "disagree": 0}, "on_each_pair's_order": {"agree": 6, "disagree": 0}, "mean_difference": -4.88, "mean_absolute_difference_as_percent_of_the_mean_size": 3.9, "mean_absolute_difference_in_changes_between_members_as_percent_of_their_mean_size": 8.5}}}]}